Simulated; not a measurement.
{"formula": "Sb", "space_group": "R-3m", "property": "relaxed structure and ground state", "method": {"name": "vdW-DF2", "program": "VASP 6.6.1", "in_general": "The crystal is relaxed with density functional theory in VASP, a plane-wave PAW code, using vdW-DF2, a nonlocal van der Waals functional, with spin. DFT starts from a learned potential's guess (PET-MAD or PET-OMat) where that lies near the starting structure, and from the starting structure too where the guess goes far. A few collinear magnetic orders are tried wherever a moment survives, and the relaxation keeps the starting symmetry unless such an order lowers it. All this is at 0 K, for perfectly ordered crystals, without zero-point energy, spin–orbit coupling or a Hubbard U. VASP gives the energies, forces and stresses, and our own optimiser moves the atoms and the cell, with the stress corrected for the finite cutoff."}, "structure": {"cell": {"a": 4.47, "c": 13.283}, "sites": [["Sb", "6c", 0, 0, 0.2249]], "relaxed_in": "vdW-DF2", "starting_structure": "a measured one from the Crystallography Open Database", "before_relaxation": {"space_group": "R-3m", "cell": {"a": 4.308, "c": 11.274}, "sites": [["Sb", "6c", 0, 0, 0.2335]]}}, "values": {"volume_Å3_per_atom": 38.3, "density_g_per_cm3": 5.28, "formation_energy_eV_per_atom": 0.0, "band_gap_eV": 0.0, "magnetic_order": "none"}, "measured": ["Measured at 299 K: a = 4.308 Å and c = 11.274 Å (Schiferl and Barrett, Journal of Applied Crystallography, 1969; COD 9009655). The relaxed volume is 26.9% larger. In the measured cell, the relaxed fractional coordinates put every atom within 0.10 Å of its measured place."], "notes_on_the_results": {"notes": ["Relaxed Sb: space group R-3m, 2 atoms in the primitive cell, 38.30 Å³ per atom, 5.28 g/cm³", "Neighbours: Sb has 3 Sb at 3.01 Å [trigonal pyramid].", "The strongest bonds, judged by their lengths, form layers, and the shortest contact between those is Sb–Sb at 3.87 Å.", "Formation energy: 0.000 eV per atom, from rhombohedral Sb (space group R-3m).", "Magnetism: no moments survive from a start with parallel spins.", "Band gap (vdW-DF2): none, as the valence and conduction bands overlap, by at least 0.28 eV. The density of states at the Fermi level, averaged over about 0.1 eV, is 0.11 per eV per atom."]}, "run_times": {"this_calculation": ["VASP, vdW-DF2 single point (2 atoms, 4×4×4 k-mesh, spin-polarised, light settings): 17 s on 16 vCPUs (AMD EPYC).", "The learned potential PET-OMat, finite-difference Hessian to precondition DFT's relaxation, 3 runs (2 atoms): 8 to 9 s each on 4 vCPUs (Intel Xeon), summing to 25 s.", "VASP, vdW-DF2 relaxation, 3 runs (2 atoms): from 54 s (128 k-points, 3 steps) to 88 s (162 k-points, 6 steps) on 16 vCPUs, summing to 3.3 min.", "VASP, vdW-DF2 single point with band energies (2 atoms, 320 k-points, bands at 787 k-points): 97 s on 16 vCPUs (AMD EPYC).", "Together these used 85 vCPU-minutes."]}}